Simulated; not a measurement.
{"formula": "Ta3InC2", "space_group": "P6_3/mmc", "property": "plasma frequency and Fermi velocity", "method": {"name": "r²SCAN", "program": "The DFT code and BoltzTraP2 26.3.1", "known_error": "In our tests on 28 metals, its plasma frequencies missed the measured ones by 13% in the median and were mostly too high, most of all in the magnets Fe and FeSn, at 1.7 and 2.6 times the measured."}, "notes": ["BoltzTraP2 interpolated the bands from 255 irreducible k-points. The sums over the Fermi surface are at 300 K, without spin–orbit coupling. The plasma frequency is Drude's, unscreened. All electrons are taken to have one mean free path λ, which isn't calculated. Correlations that make electrons heavier are left out."], "values": {"plasma_frequency_eV": 1.82, "rms_fermi_velocity_1e5_m_per_s": 4.54, "resistivity_times_mean_free_path_1e-16_ohm_m2": 71.0, "lowest_plasma_frequency_eV": 1.58, "highest_plasma_frequency_eV": 1.93, "resistivity_times_mean_free_path_along_best_axis_1e-16_ohm_m2": 64.9, "resistivity_times_mean_free_path_along_worst_axis_1e-16_ohm_m2": 87.5}, "structure": {"cell": {"a": 3.119, "c": 19.892}, "sites": [["Ta", "2a", 0, 0, 0], ["Ta", "4f", "1/3", "2/3", 0.1281], ["In", "2b", 0, 0, 0.25], ["C", "4f", "1/3", "2/3", 0.5657]], "relaxed_in": "r²SCAN", "starting_structure": "a calculated one from the Open Quantum Materials Database"}, "ground_state": {"method": "r²SCAN", "program": "dft", "energy_above_hull_meV_per_atom": 25, "magnetic_order": "none"}, "notes_on_the_results": {"notes": ["The plasma frequency is 1.93 eV in the ab plane and 1.58 along c, with a root mean square of 1.82. On their own k-mesh, these sums have 0.086 states per eV and atom at the Fermi level.", "The resistivity times λ is 64.9 × 10⁻¹⁶ Ω m² in the ab plane and 87.5 along c, with a harmonic mean of 71.0."]}, "run_times": {"this_property": ["r²SCAN single point with band energies (12 atoms, 338 k-points, bands at 54 k-points): 17 s on 4 vCPUs (AMD EPYC).", "r²SCAN single point with band energies, 4 runs (12 atoms, 338 k-points): from 11 s (bands at 144 k-points) to 17 s (bands at 320 k-points) on 16 vCPUs (AMD EPYC), summing to 55 s.", "BoltzTraP2, band interpolation and Boltzmann transport, 3 runs (12 atoms, 4 bands): from 3 s (144 irreducible k-points) to 4 s (255 irreducible k-points) on 4 vCPUs (AMD EPYC), summing to 11 s.", "Together these used 17 vCPU-minutes."]}}